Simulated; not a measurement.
{"formula": "Ce3PdPt2Sn3", "space_group": "P-62m", "property": "plasma frequency and Fermi velocity", "method": {"name": "r²SCAN", "program": "The DFT code and BoltzTraP2 26.3.1", "known_error": "In our tests on 28 metals, its plasma frequencies missed the measured ones by 13% in the median and were mostly too high, most of all in the magnets Fe and FeSn, at 1.7 and 2.6 times the measured."}, "notes": ["BoltzTraP2 interpolated the bands from 228 irreducible k-points. The sums over the Fermi surface are at 300 K, without spin–orbit coupling. The plasma frequency is Drude's, unscreened. All electrons are taken to have one mean free path λ, which isn't calculated. Correlations that make electrons heavier are left out.", "These are the figures of the magnetic order that is given, and can change much with that order.", "Where Ce's 4f states lie at the Fermi level, their correlation can make the real velocity and plasma frequency far lower.", "The remaining notes are on the crystal's structure and ground state.", "r²SCAN leaves the 4f electron of trivalent Ce at the Fermi level, which can make an insulator a metal. A partly filled 4f shell has several states in r²SCAN, and a calculation can end in one that is up to 0.1 eV per atom above the lowest.", "r²SCAN can give a metal moments that are too large, or that the real one lacks, and can choose the wrong order."], "caution": "The crystal's structure or ground state is in some doubt; see the notes after the results.", "values": {"plasma_frequency_eV": 2.21, "rms_fermi_velocity_1e5_m_per_s": 3.21, "resistivity_times_mean_free_path_1e-16_ohm_m2": 35.2, "lowest_plasma_frequency_eV": 1.79, "highest_plasma_frequency_eV": 2.87, "resistivity_times_mean_free_path_along_best_axis_1e-16_ohm_m2": 20.4, "resistivity_times_mean_free_path_along_worst_axis_1e-16_ohm_m2": 55.4, "spin_polarisation_of_current_percent": -5}, "structure": {"cell": {"a": 7.615, "c": 4.17}, "sites": [["Ce", "3f", 0.4161, 0, 0], ["Pd", "1a", 0, 0, 0], ["Pt", "2d", "1/3", "2/3", 0.5], ["Sn", "3g", 0.751, 0, 0.5]], "relaxed_in": "r²SCAN", "starting_structure": "a calculated one from the Open Quantum Materials Database"}, "ground_state": {"method": "r²SCAN", "program": "dft", "energy_above_hull_meV_per_atom": 0, "magnetic_order": "ferromagnetic", "kind_of_order_is_decided_in_this_method": false}, "notes_on_the_results": {"notes": ["The plasma frequency is 1.79 eV in the ab plane and 2.87 along c, with a root mean square of 2.21.", "The resistivity times λ is 55.4 × 10⁻¹⁶ Ω m² in the ab plane and 20.4 along c, with a harmonic mean of 35.2.", "The mean plasma frequency is 1.52 eV for the majority spin and 1.60 eV for the minority spin, which add in squares. In these sums the two spins have 0.29 and 0.13 states per eV and atom, with root-mean-square velocities of 2.65 and 4.23 × 10⁵ m/s. With one relaxation time, the current's spin polarisation is 5%, in favour of the minority spin.", "The remaining notes are on the crystal's structure and ground state.", "The magnetic order is undecided, since the lowest states are too close to rank with confidence."]}, "run_times": {"this_property": ["r²SCAN single point with band energies, 5 runs (9 atoms, 588 k-points, spin-polarised): from 62 s (bands at 42 k-points) to 91 s (bands at 320 k-points) on 16 vCPUs (AMD EPYC), summing to 6.4 min.", "BoltzTraP2, band interpolation and Boltzmann transport, 3 runs (9 atoms, 17 bands): from 6 s (42 irreducible k-points) to 6 s (228 irreducible k-points) on 4 vCPUs (Intel Xeon), summing to 18 s.", "Together these used 1.7 vCPU-hours."]}}